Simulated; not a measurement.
{"formula": "C3H5N3S", "space_group": "P2_1/c", "property": "band gap", "method": {"name": "HSE06, without phonons or spin–orbit coupling, but for the values that name the coupling", "program": "dft", "known_error": "In our tests on crystals of molecules or rare-gas atoms, HSE06's gap was 2 to 4.6 eV narrower than our G₀W₀'s and 3.8 narrower than one measured band gap, though 0.3 above one edge of absorption."}, "notes": ["HSE06's band edges were sought on its k-mesh, at points where the ground state's bands lie at or near their edges, and where its own levels pointed to a narrower gap. So a place that symmetry doesn't fix is usually taken from those bands, and is only rough.", "Coordinates of k are in the reciprocal axes of the conventional cell."], "values": {"band_gap_eV": 4.44, "gap_type": "indirect, but nearly direct", "valence_top_at": "near k = (0.5, 0.44, 0)", "conduction_bottom_at": "near k = (0, 0.44, 0)", "least_direct_gap_eV": 4.46, "least_direct_gap_at": "near k = (0, 0.44, 0)", "band_gap_with_spin_orbit_eV": 4.44}, "structure": {"cell": {"a": 8.332, "b": 6.663, "c": 10.734, "beta": 119.3}, "sites": [["C", "4e", 0.1374, 0.2112, 0.334], ["C", "4e", 0.2268, 0.0182, 0.4004], ["C", "4e", 0.3446, 0.7109, 0.5348], ["H", "4e", -0.0124, 0.1965, 0.279], ["H", "4e", 0.1799, 0.2549, 0.2565], ["H", "4e", 0.1759, 0.1703, 0.9138], ["H", "4e", 0.3708, 0.5555, 0.7081], ["H", "4e", 0.4782, 0.0514, 0.1138], ["N", "4e", 0.3137, 0.5947, 0.8548], ["N", "4e", 0.38, 0.7303, 0.4282], ["N", "4e", 0.394, 0.5539, 0.6227], ["S", "4e", 0.2205, 0.5854, 0.0474]], "relaxed_in": "r²SCAN+rVV10", "starting_structure": "a measured one from the Crystallography Open Database"}, "ground_state": {"method": "r²SCAN+rVV10", "program": "dft", "energy_above_hull_meV_per_atom": 193, "band_gap_eV": 3.54, "magnetic_order": "none"}, "notes_on_the_results": {"notes": ["Spin–orbit coupling doesn't change the gap in r²SCAN on this structure, and so is taken not to change HSE06's."]}, "run_times": {"this_property": ["HSE06 single point with band energies (48 atoms, 12 k-points, bands at 9 k-points): 32 s on 16 vCPUs (AMD EPYC).", "r²SCAN single point, 2 runs (48 atoms): 8 s (24 k-points) and 15 s (80 k-points) on 16 vCPUs (AMD EPYC).", "r²SCAN single point with band energies, 3 runs (48 atoms, 24 k-points): from 11 s (bands at 37 k-points) to 16 s (bands at 62 k-points) on 16 vCPUs (AMD EPYC), summing to 42 s.", "r²SCAN+SOC single point with band energies (48 atoms, 24 k-points, with a search for the band edges over many further k-points): 22 s on 16 vCPUs (AMD EPYC).", "Together these used 32 vCPU-minutes.", "Of these, the runs added for a study of the band edges with spin–orbit coupling (methods run: r²SCAN, r²SCAN+SOC) used 23 vCPU-minutes.", "A calculation may also rest on runs that weren't added for it."]}}